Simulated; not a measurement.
{"series": "Sb on As in GaAs", "what_changes": "the dopant's concentration, and with it the shape of its ordered array", "about": "These values are gathered from the members' own records, and the series may have further members that aren't given here. A pair of members is compared in the methods that have both. The methods disagree on it if two put it in opposite orders, each by more than any stated margin, and it's otherwise too close to tell if one is within that margin. Signs are counted likewise. A percentage is null where the mean size is within the margin. Agreement between methods doesn't show that they're right.", "quantities": [{"quantity": "free electrons for each dopant, with holes negative", "methods_and_checks": ["Plane-wave PAW calculations in VASP 6.6.1 (our patched build) of ordered supercells with the undoped lattice, on r²SCAN's structures (with rVV10 in a layered host), with no spin–orbit coupling. Our own script unfolds their bands onto the host's."], "members": [{"member": "1.56% of the As sites (3.4×10²⁰ cm⁻³)", "r²SCAN": 0.0, "TASK": 0.0, "LAK": 0.0}, {"member": "3.12% of the As sites (6.9×10²⁰ cm⁻³)", "HSE06": 0.0, "r²SCAN": 0.0, "TASK": 0.0, "LAK": 0.0}, {"member": "6.25% of the As sites (1.4×10²¹ cm⁻³)", "HSE06": 0.0, "r²SCAN": 0.0, "TASK": 0.0, "LAK": 0.0}], "agreement": {"margin": 0.15, "all methods": {"on_each_member's_sign": {"agree": 0, "disagree": 0, "too_close_to_tell": 3}, "on_each_pair's_order": {"agree": 0, "disagree": 0, "too_close_to_tell": 3}}, "TASK against r²SCAN": {"on_each_member's_sign": {"agree": 0, "disagree": 0, "too_close_to_tell": 3}, "on_each_pair's_order": {"agree": 0, "disagree": 0, "too_close_to_tell": 3}, "mean_difference": 0.0, "mean_absolute_difference_as_percent_of_the_mean_size": null, "mean_absolute_difference_in_changes_between_members_as_percent_of_their_mean_size": null}, "LAK against r²SCAN": {"on_each_member's_sign": {"agree": 0, "disagree": 0, "too_close_to_tell": 3}, "on_each_pair's_order": {"agree": 0, "disagree": 0, "too_close_to_tell": 3}, "mean_difference": 0.0, "mean_absolute_difference_as_percent_of_the_mean_size": null, "mean_absolute_difference_in_changes_between_members_as_percent_of_their_mean_size": null}, "HSE06 against r²SCAN": {"on_each_member's_sign": {"agree": 0, "disagree": 0, "too_close_to_tell": 2}, "on_each_pair's_order": {"agree": 0, "disagree": 0, "too_close_to_tell": 1}, "mean_difference": 0.0, "mean_absolute_difference_as_percent_of_the_mean_size": null, "mean_absolute_difference_in_changes_between_members_as_percent_of_their_mean_size": null}}}, {"quantity": "the gap between the cell's own filled and empty bands, at the undoped lattice, in eV", "methods_and_checks": ["Plane-wave PAW calculations in VASP 6.6.1 (our patched build) of ordered supercells with the undoped lattice, on r²SCAN's structures (with rVV10 in a layered host), with no spin–orbit coupling. Our own script unfolds their bands onto the host's. It's over the k-points that were run, and counts the dopant's own bands. It's negative where they overlap, and isn't given where the carriers are clearly free or a band is partly filled. "], "members": [{"member": "1.56% of the As sites (3.4×10²⁰ cm⁻³)", "r²SCAN": 0.921, "TASK": 1.529, "LAK": 1.404}, {"member": "3.12% of the As sites (6.9×10²⁰ cm⁻³)", "HSE06": 1.293, "r²SCAN": 0.917, "TASK": 1.518, "LAK": 1.388}, {"member": "6.25% of the As sites (1.4×10²¹ cm⁻³)", "HSE06": 1.306, "r²SCAN": 0.933, "TASK": 1.531, "LAK": 1.389}], "agreement": {"margin": 0.01, "all methods": {"on_each_member's_sign": {"agree": 3, "disagree": 0}, "on_each_pair's_order": {"agree": 0, "disagree": 1, "too_close_to_tell": 2}}, "TASK against r²SCAN": {"on_each_member's_sign": {"agree": 3, "disagree": 0}, "on_each_pair's_order": {"agree": 1, "disagree": 0, "too_close_to_tell": 2}, "mean_difference": 0.602, "mean_absolute_difference_as_percent_of_the_mean_size": 65.2, "mean_absolute_difference_in_changes_between_members_as_percent_of_their_mean_size": 62.5}, "LAK against r²SCAN": {"on_each_member's_sign": {"agree": 3, "disagree": 0}, "on_each_pair's_order": {"agree": 0, "disagree": 1, "too_close_to_tell": 2}, "mean_difference": 0.47, "mean_absolute_difference_as_percent_of_the_mean_size": 50.9, "mean_absolute_difference_in_changes_between_members_as_percent_of_their_mean_size": 168.7}, "HSE06 against r²SCAN": {"on_each_member's_sign": {"agree": 2, "disagree": 0}, "on_each_pair's_order": {"agree": 1, "disagree": 0}, "mean_difference": 0.374, "mean_absolute_difference_as_percent_of_the_mean_size": 40.5, "mean_absolute_difference_in_changes_between_members_as_percent_of_their_mean_size": 18.7}}}, {"quantity": "the change in the gap between the host's band edges, at the undoped lattice, in eV", "methods_and_checks": ["Plane-wave PAW calculations in VASP 6.6.1 (our patched build) of ordered supercells with the undoped lattice, on r²SCAN's structures (with rVV10 in a layered host), with no spin–orbit coupling. Our own script unfolds their bands onto the host's. None of these functionals has the carriers' dynamical screening, which narrows a real doped crystal's gap, and only the hybrid has part of their exchange. The gap's narrowing by carriers missed our check: for Si in β-Ga₂O₃ and Zn in GaAs, HSE06 gave only about 12% of that inferred from measurements, and the meta-GGAs about 5%. For 11 isovalent dopants in tetrahedral hosts and In₂O₃, HSE06's change of gap, with the lattice free, always had the measured sign, and a median error of 0.02 eV, or 18% (15 to 34% in the meta-GGAs). It missed our check on the differences between one host's dopants. The array's shape matters. For 147 dopants in two shapes of cell, scaled to one concentration, r²SCAN's change of gap differed by a median of 0.012 eV (28% of it), and for one in ten by over 0.04 eV, or more than its own size. The edges are the host's own, at Γ and at Γ, and each is the mean of any states that the dopant splits, at one k-point of the cell. Its own states, a split-off one or another valley may lie further into the gap."], "members": [{"member": "1.56% of the As sites (3.4×10²⁰ cm⁻³)", "r²SCAN": -0.004, "TASK": -0.013, "LAK": -0.012}, {"member": "3.12% of the As sites (6.9×10²⁰ cm⁻³)", "HSE06": -0.01, "r²SCAN": -0.01, "TASK": -0.031, "LAK": -0.026}, {"member": "6.25% of the As sites (1.4×10²¹ cm⁻³)", "HSE06": 0.006, "r²SCAN": 0.008, "TASK": -0.005, "LAK": -0.016}], "agreement": {"margin": 0.01, "all methods": {"on_each_member's_sign": {"agree": 0, "disagree": 0, "too_close_to_tell": 3}, "on_each_pair's_order": {"agree": 0, "disagree": 0, "too_close_to_tell": 3}}, "TASK against r²SCAN": {"on_each_member's_sign": {"agree": 0, "disagree": 0, "too_close_to_tell": 3}, "on_each_pair's_order": {"agree": 1, "disagree": 0, "too_close_to_tell": 2}, "mean_difference": -0.0143, "mean_absolute_difference_as_percent_of_the_mean_size": null, "mean_absolute_difference_in_changes_between_members_as_percent_of_their_mean_size": 66.7}, "LAK against r²SCAN": {"on_each_member's_sign": {"agree": 0, "disagree": 0, "too_close_to_tell": 3}, "on_each_pair's_order": {"agree": 0, "disagree": 0, "too_close_to_tell": 3}, "mean_difference": -0.016, "mean_absolute_difference_as_percent_of_the_mean_size": null, "mean_absolute_difference_in_changes_between_members_as_percent_of_their_mean_size": 88.9}, "HSE06 against r²SCAN": {"on_each_member's_sign": {"agree": 0, "disagree": 0, "too_close_to_tell": 2}, "on_each_pair's_order": {"agree": 1, "disagree": 0}, "mean_difference": -0.001, "mean_absolute_difference_as_percent_of_the_mean_size": null, "mean_absolute_difference_in_changes_between_members_as_percent_of_their_mean_size": 11.1}}}, {"quantity": "the change in the gap once the lattice is free, in eV", "methods_and_checks": ["Plane-wave PAW calculations in VASP 6.6.1 (our patched build) of ordered supercells with the undoped lattice, on r²SCAN's structures (with rVV10 in a layered host), with no spin–orbit coupling. Our own script unfolds their bands onto the host's. None of these functionals has the carriers' dynamical screening, which narrows a real doped crystal's gap, and only the hybrid has part of their exchange. The gap's narrowing by carriers missed our check: for Si in β-Ga₂O₃ and Zn in GaAs, HSE06 gave only about 12% of that inferred from measurements, and the meta-GGAs about 5%. For 11 isovalent dopants in tetrahedral hosts and In₂O₃, HSE06's change of gap, with the lattice free, always had the measured sign, and a median error of 0.02 eV, or 18% (15 to 34% in the meta-GGAs). It missed our check on the differences between one host's dopants. The array's shape matters. For 147 dopants in two shapes of cell, scaled to one concentration, r²SCAN's change of gap differed by a median of 0.012 eV (28% of it), and for one in ten by over 0.04 eV, or more than its own size. The edges are the host's own, at Γ and at Γ, and each is the mean of any states that the dopant splits, at one k-point of the cell. Its own states, a split-off one or another valley may lie further into the gap. To that is added the undoped host's change of gap, in r²SCAN, under the strain that would free the doped cell."], "members": [{"member": "1.56% of the As sites (3.4×10²⁰ cm⁻³)", "r²SCAN": -0.036, "TASK": -0.044, "LAK": -0.043}, {"member": "3.12% of the As sites (6.9×10²⁰ cm⁻³)", "HSE06": -0.074, "r²SCAN": -0.073, "TASK": -0.095, "LAK": -0.089}, {"member": "6.25% of the As sites (1.4×10²¹ cm⁻³)", "HSE06": -0.121, "r²SCAN": -0.119, "TASK": -0.133, "LAK": -0.143}], "agreement": {"margin": 0.01, "all methods": {"on_each_member's_sign": {"agree": 3, "disagree": 0}, "on_each_pair's_order": {"agree": 3, "disagree": 0}}, "TASK against r²SCAN": {"on_each_member's_sign": {"agree": 3, "disagree": 0}, "on_each_pair's_order": {"agree": 3, "disagree": 0}, "mean_difference": -0.0147, "mean_absolute_difference_as_percent_of_the_mean_size": 19.3, "mean_absolute_difference_in_changes_between_members_as_percent_of_their_mean_size": 16.9}, "LAK against r²SCAN": {"on_each_member's_sign": {"agree": 3, "disagree": 0}, "on_each_pair's_order": {"agree": 3, "disagree": 0}, "mean_difference": -0.0157, "mean_absolute_difference_as_percent_of_the_mean_size": 20.6, "mean_absolute_difference_in_changes_between_members_as_percent_of_their_mean_size": 20.5}, "HSE06 against r²SCAN": {"on_each_member's_sign": {"agree": 2, "disagree": 0}, "on_each_pair's_order": {"agree": 1, "disagree": 0}, "mean_difference": -0.0015, "mean_absolute_difference_as_percent_of_the_mean_size": 1.6, "mean_absolute_difference_in_changes_between_members_as_percent_of_their_mean_size": 2.2}}}, {"quantity": "the lattice's mean linear strain over the dopants' density, in Å³", "methods_and_checks": ["r²SCAN in VASP 6.6.1 (our patched build): the stress of an ordered supercell, relaxed at the undoped lattice, over the host's stiffness. Against measured lattices, for 17 dopants in Si, Ge, diamond, GaAs, GaSb and two oxides, the median error in the strain over the dopants' density was 0.25 Å³, or 9%, with every sign right, which passed our check. In those oxides, Nb's in SrTiO₃ was 1% too large, and Sn's in In₂O₃ 37% too small. It has no layered host."], "members": [{"member": "1.56% of the As sites (3.4×10²⁰ cm⁻³)", "r²SCAN": 3.83}, {"member": "3.12% of the As sites (6.9×10²⁰ cm⁻³)", "r²SCAN": 3.85}, {"member": "6.25% of the As sites (1.4×10²¹ cm⁻³)", "r²SCAN": 3.86}]}]}